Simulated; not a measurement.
{"formula": "HfO2", "space_group": "P2_12_12", "property": "Bader charges", "method": {"name": "r²SCAN, with Bader's analysis of the density", "program": "our DFT code", "known_error": "In our tests on over 100 crystals, our DFT code's and VASP's mean charges of an element differed by 0.01 e in the median, and by about 0.3 e at most, in perchlorates, where our DFT code's match a calculation with all the electrons."}, "notes": ["A Bader charge is not an oxidation state: in a salt it's usually smaller, and in an alloy it also counts how the atoms share the space.", "Our own script averages the atoms' charges, and gives any maximum of the density on a bond between two like atoms of a non-metal or metalloid to those atoms.", "The values leave out spin–orbit coupling.", "The remaining notes are on the crystal's structure and ground state.", "The gap in r²SCAN is typically 20 to 30% too narrow, by our tests."], "values": {"mean_charges_e": {"Hf": 2.73, "O": -1.36}, "mean_basin_volumes_Å3": {"Hf": 9.7, "O": 11.4}}, "structure": {"cell": {"a": 5.007, "b": 5.251, "c": 4.959}, "sites": [["Hf", "4c", 0.2344, 0.2181, 0.2282], ["O", "2a", 0, 0, 0.9341], ["O", "2b", 0, 0.5, 0.0326], ["O", "4c", 0.2175, 0.8553, 0.3987]], "relaxed_in": "r²SCAN", "starting_structure": "a calculated one from the Materials Project"}, "ground_state": {"method": "r²SCAN", "program": "our DFT code", "energy_above_hull_meV_per_atom": 81, "magnetic_order": "none"}, "notes_on_the_results": {"notes": ["The remaining notes are on the crystal's structure and ground state.", "The crystal lies 81 meV per atom above another structure of this formula, a measured one (COD 1528988) in space group P2_1/c."]}, "run_times": {"this_property": ["Our DFT code, r²SCAN single point with Bader charges (12 atoms, 300 k-points): 35 s on 4 vCPUs (Intel Xeon)."]}}